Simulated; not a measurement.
{"material": "amorphous In₅₆Al₃₉Si₅ oxide", "family": "amorphous oxide semiconductors", "design": {"base": "In", "second": "Al", "second_percent": 39, "third": "Si", "third_percent": 5, "fourth": null, "fourth_percent": 0}, "nominal_atomic_percent": {"Al": 15.45, "In": 22.18, "O": 60.4, "Si": 1.98}, "method": "One cell of this glass, which learned potentials quenched from the melt and DFT then relaxed. One cell's values scatter about the glass's. Springs kept the hot anions from pairing. So fast a quench leaves more disorder than a real glass has, and the composition may really crystallise or unmix. VASP then calculated the cells in r²SCAN+rVV10 at one k-point, without spin. A cell counts as relaxed if no force is over 0.15 eV/Å. A learned potential proposes how the ions follow a strain or a field, and directions in which it slides are pinned. That can leave one cell's modulus a fifth too high. The moduli are Voigt's averages, an upper bound. Neighbours are counted within 1.32 times the cation's usual distance to its three nearest anions, and their means are over the cations. The mean bond length averages each kind of bond's median. The formation energy is from the elements' crystals and molecules, whose runs had their own cutoff and k-meshes, with no correction. The electrons' responses are plain r²SCAN's. The spectrum is of independent electrons on a finer mesh, with the empty bands raised by HSE06's shift. Tauc's line is fitted where α is 30,000 to 200,000 per cm, and no gap is given where it ends well below the cells' lowest transitions. The index is at 633 nm, from ε∞ in a finite field, with that spectrum's dispersion.", "check_against_measurements": {"summary": "Against measurements on dense films and bulk glasses of oxides and oxynitrides, this method's mean error, and its root-mean-square error in a change, were: density 1% low and 5% (45 cases); Young's modulus 18% low and 21% (29 cases); index 1% high and 3% (34 cases); dielectric constant κ 3% low and 37% (76 cases); Tauc gap 13% low and 23% (31 cases, and 1 with no value). Over amorphous materials of all sorts, they were 1% high and 2% for 50 bond lengths, and 1% high and 13% for 53 coordination numbers. No formation energy or thermal conductivity was compared.", "properties": {"density": {"bar": "met", "least_change_taken_as_resolved": "12%"}, "Young's modulus": {"bar": "missed, with an error in a change of 21% (23% among films), against a bar of 11% and 64% for predicting no change", "least_change_taken_as_resolved": "26%"}, "refractive index": {"bar": "missed, with an error in a change of 4.1% among films, against a bar of 3.5% and 19% for predicting no change", "least_change_taken_as_resolved": "7%"}, "dielectric constant κ": {"bar": "missed, with an error in a change of 37% (45% among films), against a bar of 15% and 90% for predicting no change", "least_change_taken_as_resolved": "57%"}, "mean bond length": {"bar": "missed, with an error in a change of 2.7% among films, against a bar of 2% and 22% for predicting no change", "least_change_taken_as_resolved": "4%"}, "mean coordination number": {"bar": "missed, with an error in a change of 13% (15% among films), against a bar of 10% and 69% for predicting no change", "least_change_taken_as_resolved": "17%"}}}, "atoms_in_the_cell": {"Al": 16, "In": 22, "O": 61, "Si": 2}, "density_g_per_cm3": 5.435, "youngs_modulus_gpa": 120.435, "mean_coordination": 4.925, "mean_bond_length_angstrom": 1.999, "formation_energy_ev_per_atom": -2.408, "bulk_modulus_gpa": 124.373, "shear_modulus_gpa": 44.985, "failures": [], "structure_from_the_learned_potential": {"cubic_cell_side_angstrom": 10.716, "positions_angstrom": {"Al": [[0.027, 9.058, 8.341], [10.361, 5.125, 0.638], [8.283, 6.983, 7.956], [5.085, 6.719, 3.927], [3.661, 1.375, 1.942], [1.851, 4.728, 5.65], [7.117, 5.315, 5.711], [0.835, 0.119, 2.717], [2.585, 2.271, 4.419], [5.235, 3.81, 3.669], [0.593, 7.544, 5.708], [9.764, 2.234, 1.488], [9.324, 4.043, 6.979], [4.341, 4.478, 8.905], [2.621, 10.399, 9.83], [5.571, 0.166, 4.298]], "In": [[4.971, 5.08, 1.013], [2.264, 7.467, 10.587], [7.932, 10.172, 7.738], [6.718, 1.886, 1.75], [2.537, 8.013, 3.594], [5.575, 0.778, 9.58], [8.839, 1.143, 4.679], [10.089, 7.921, 2.642], [0.797, 5.505, 8.282], [1.929, 2.747, 10.498], [6.151, 2.553, 6.791], [5.295, 7.577, 9.38], [4.782, 9.746, 6.889], [10.032, 4.438, 3.889], [2.158, 4.968, 2.496], [7.798, 4.413, 9.398], [2.902, 2.102, 7.507], [10.225, 1.541, 8.168], [7.851, 7.148, 0.743], [5.234, 9.182, 1.486], [8.85, 10.312, 0.386], [7.695, 8.228, 4.819]], "O": [[2.58, 0.816, 0.509], [0.184, 3.422, 0.837], [1.109, 9.128, 2.535], [9.318, 2.235, 6.371], [9.069, 8.488, 8.108], [5.727, 9.266, 5.047], [9.574, 8.32, 0.561], [0.627, 7.578, 7.444], [2.317, 6.858, 1.83], [8.211, 10.15, 5.706], [4.718, 2.758, 8.279], [4.954, 5.559, 7.602], [6.742, 10.264, 0.464], [3.15, 3.729, 1.178], [4.13, 2.462, 3.47], [4.603, 0.022, 2.781], [3.806, 9.066, 10.58], [9.631, 3.381, 8.785], [8.004, 8.318, 2.681], [6.258, 3.843, 2.246], [9.599, 10.583, 9.184], [1.447, 6.319, 4.676], [5.797, 7.166, 0.85], [3.932, 7.976, 7.701], [2.48, 5.797, 6.973], [7.312, 6.948, 6.525], [6.995, 1.019, 3.637], [3.748, 0.189, 8.484], [8.354, 1.859, 0.533], [1.392, 3.769, 4.022], [4.112, 6.89, 5.344], [7.249, 6.758, 9.366], [7.09, 1.301, 8.245], [2.138, 0.968, 5.702], [3.842, 6.082, 9.998], [5.065, 0.934, 5.852], [1.461, 1.382, 8.906], [4.987, 1.657, 0.67], [0.751, 5.966, 10.295], [6.042, 3.918, 5.194], [3.02, 3.366, 5.806], [9.37, 2.624, 3.155], [4.47, 8.049, 3.021], [1.356, 9.153, 9.575], [10.549, 5.733, 2.325], [9.377, 5.652, 8.026], [4.285, 5.275, 3.188], [0.05, 0.17, 4.367], [0.41, 4.284, 6.576], [2.102, 1.264, 2.982], [7.435, 4.17, 7.305], [6.106, 9.435, 8.512], [8.808, 4.822, 5.373], [6.713, 6.296, 4.201], [0.272, 10.349, 7.036], [8.641, 5.198, 0.452], [10.358, 0.577, 1.554], [2.537, 3.949, 8.893], [9.863, 7.772, 4.744], [1.694, 9.006, 5.319], [5.796, 4.298, 10.009]], "Si": [[3.901, 6.552, 6.888], [1.034, 10.486, 5.627]]}}, "structure_relaxed_by_dft": {"cubic_cell_side_angstrom": 10.682, "positions_angstrom": {"Al": [[0.039, 9.008, 8.305], [10.336, 5.123, 0.619], [8.257, 6.915, 7.989], [5.061, 6.707, 3.911], [3.609, 1.382, 1.921], [1.858, 4.71, 5.608], [7.075, 5.327, 5.729], [0.758, 0.163, 2.648], [2.551, 2.275, 4.384], [5.209, 3.785, 3.679], [0.604, 7.508, 5.683], [9.655, 2.305, 1.434], [9.292, 4.06, 6.984], [4.368, 4.455, 8.885], [2.579, 10.401, 9.771], [5.517, 0.202, 4.29]], "In": [[4.957, 5.051, 1.027], [2.276, 7.449, 10.54], [7.922, 10.145, 7.751], [6.676, 1.844, 1.715], [2.512, 8.038, 3.526], [5.528, 0.802, 9.519], [8.782, 1.156, 4.658], [10.055, 7.859, 2.641], [0.812, 5.47, 8.248], [1.913, 2.749, 10.441], [6.201, 2.552, 6.782], [5.274, 7.594, 9.39], [4.744, 9.7, 6.86], [9.997, 4.416, 3.916], [2.133, 4.95, 2.47], [7.803, 3.839, 9.555], [2.936, 2.087, 7.452], [10.243, 1.5, 8.097], [7.814, 7.01, 0.731], [5.273, 9.172, 1.507], [8.864, 10.078, 0.382], [7.667, 8.224, 4.821]], "O": [[2.524, 0.806, 0.512], [0.204, 3.423, 0.843], [1.06, 9.142, 2.469], [9.258, 2.229, 6.357], [9.054, 8.444, 8.081], [5.697, 9.266, 5.033], [9.599, 8.131, 0.538], [0.681, 7.566, 7.415], [2.28, 6.847, 1.815], [8.184, 10.133, 5.713], [4.746, 2.722, 8.271], [4.953, 5.512, 7.558], [6.804, 10.363, 0.562], [3.141, 3.689, 1.181], [4.108, 2.437, 3.462], [4.555, 0.032, 2.771], [3.833, 9.061, 10.545], [9.729, 3.352, 8.75], [7.982, 8.362, 2.647], [6.233, 3.81, 2.257], [9.598, 10.543, 9.186], [1.455, 6.3, 4.637], [5.772, 7.127, 0.922], [3.93, 7.936, 7.709], [2.475, 5.77, 6.937], [7.283, 6.939, 6.543], [6.953, 1.024, 3.621], [3.714, 0.177, 8.418], [8.24, 2.227, 0.407], [1.384, 3.752, 3.999], [4.116, 6.901, 5.339], [7.206, 6.894, 9.382], [7.158, 1.372, 8.313], [2.113, 0.973, 5.654], [3.848, 6.047, 9.967], [5.061, 0.962, 5.869], [1.493, 1.343, 8.867], [4.929, 1.639, 0.644], [0.801, 5.922, 10.264], [6.011, 3.932, 5.209], [3.031, 3.359, 5.768], [9.308, 2.627, 3.129], [4.451, 8.044, 3.01], [1.353, 9.12, 9.547], [10.486, 5.698, 2.322], [9.418, 5.649, 7.969], [4.255, 5.253, 3.2], [0.011, 0.176, 4.32], [0.406, 4.254, 6.502], [2.038, 1.291, 2.944], [7.439, 4.151, 7.392], [6.07, 9.506, 8.512], [8.739, 4.793, 5.374], [6.699, 6.309, 4.195], [0.262, 10.312, 6.995], [8.624, 5.119, 0.384], [10.164, 0.61, 1.526], [2.559, 3.919, 8.836], [9.829, 7.74, 4.732], [1.687, 8.985, 5.27], [5.802, 4.267, 10.002]], "Si": [[3.9, 6.521, 6.871], [1.008, 10.457, 5.571]]}}, "run_times": ["melt and quench on the learned potential PET-MAD-S 1.6 (with VASP's single points, to correct its pressure), 6 runs (101 atoms): 2,996 to 5,696 s each on 16 vCPUs (AMD EPYC, Intel Xeon).", "r²SCAN+rVV10 relaxation in VASP, 6 runs (101 atoms): 346 to 3,257 s each on 16 vCPUs (AMD EPYC, Intel Xeon).", "r²SCAN response to a field in VASP, 4 runs (101 atoms): 1,723 to 1,919 s each on 16 vCPUs (AMD EPYC).", "r²SCAN+rVV10 force constants in VASP, 4 runs (101 atoms): 924 to 1,236 s each on 16 vCPUs (AMD EPYC).", "r²SCAN+rVV10 elastic constants in VASP, 6 runs (101 atoms): 820 to 1,709 s each on 16 vCPUs (AMD EPYC, Intel Xeon).", "HSE06 levels in VASP, 4 runs (101 atoms): 230 to 309 s each on 16 vCPUs (AMD EPYC).", "r²SCAN optical spectrum in VASP, 4 runs (101 atoms): 1,351 to 1,667 s each on 16 vCPUs (AMD EPYC)."]}